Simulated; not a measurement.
{"formula": "YPd2O4", "space_group": "I4_1/a", "property": "phonon spectrum", "method": {"name": "harmonic phonons by finite displacements in r²SCAN", "program": "The DFT code for the forces and phonopy 4.13 for the interpolation, with our own scripts for the force constants and sums", "known_error": "In our tests on crystals that r²SCAN makes metals without moments, the entropy at 298 K was typically 2% from the measured one and at worst 13% too low (13 crystals), the highest optical frequency at Γ, without any longitudinal shift, typically 4% and at worst 14% (14), and the zone's boundary wasn't tested."}, "notes": ["The force constants are from frozen waves at 4 distinct wavevectors, on a superlattice that is at least 11 Å across.", "The electrons are smeared by 0.15 eV, which weakens any anomaly that comes from the Fermi surface.", "The sums over the modes are given whether or not the crystal survives to each temperature, and leave out anharmonicity, thermal expansion and the electrons' part.", "The k-points can move a metal's low modes far: in our tests a denser mesh raised one by half in one metal, and made a large imaginary one real in another.", "An instability that the Fermi surface causes between the calculated wavevectors could be missed, as could a weak one to a uniform strain.", "The Debye temperature is that of a Debye spectrum with the same mean frequency, and can lie far from the usual one, which rests on the sound waves.", "The dispersion's lines are in the reciprocal axes of the conventional cell, and run from Γ up to the wave that doubles the primitive cell. A point with * is interpolated, which is least sure for the lowest branches, and can make a real mode imaginary.", "Wavevectors q are in the reciprocal axes of the conventional cell."], "caution": "Some of these results are doubtful; see the notes after them.", "structure": {"origin_choice": 2, "cell": {"a": 5.746, "c": 10.009}, "sites": [["Y", "4a", 0, 0.25, 0.125], ["Pd", "8d", 0, 0, 0.5], ["O", "16f", 0.1557, 0.0596, 0.3229]], "relaxed_in": "r²SCAN", "starting_structure": "a calculated one from the Materials Project"}, "values": {"has_imaginary_modes": false, "highest_frequency_cm-1": 614, "optical_frequencies_at_gamma_cm-1": [136, 155, 156, 156, 167, 171, 179, 179, 184, 184, 185, 203, 237, 237, 280, 316, 335, 335, 366, 396, 396, 419, 469, 479, 479, 492, 502, 502, 504, 530, 537, 544, 557, 557, 578, 578, 589, 600, 604], "frequencies_at_zone_boundary_cm-1": {"q = (1/2, 0, 1/2)": [78, 93, 106, 111, 116, 134, 148, 151, 158, 159, 179, 184, 187, 188, 196, 201, 236, 267, 319, 352, 369, 370, 380, 409, 419, 427, 442, 455, 480, 500, 509, 515, 523, 544, 563, 572, 578, 586, 589, 594, 600, 612], "q = (1/2, 1/2, 0)": [82, 82, 97, 97, 127, 127, 139, 139, 152, 152, 168, 168, 188, 188, 212, 212, 250, 250, 342, 342, 377, 377, 385, 385, 419, 419, 444, 444, 460, 460, 522, 522, 551, 551, 575, 575, 585, 585, 591, 591, 600, 600], "q = (0, 0, 1)": [95, 95, 108, 108, 154, 154, 156, 156, 162, 162, 168, 168, 189, 189, 201, 201, 221, 221, 352, 352, 385, 385, 393, 393, 403, 403, 464, 464, 479, 479, 503, 503, 555, 555, 559, 559, 577, 577, 595, 595, 613, 613]}, "dispersion_cm-1": {"(ζ, 0, 0)": {"ζ = 0": [0, 0, 0, 136, 155, 156, 156, 167, 171, 179, 179, 184, 184, 185, 203, 237, 237, 280, 316, 335, 335, 366, 396, 396, 419, 469, 479, 479, 492, 502, 502, 504, 530, 537, 544, 557, 557, 578, 578, 589, 600, 604], "ζ = 1/2*": [80, 82, 106, 119, 121, 131, 135, 144, 157, 163, 166, 184, 187, 193, 216, 220, 226, 254, 324, 350, 361, 376, 389, 405, 411, 434, 444, 452, 480, 487, 506, 523, 534, 548, 558, 576, 580, 585, 586, 595, 602, 606], "ζ = 1": [95, 95, 108, 108, 154, 154, 156, 156, 162, 162, 168, 168, 189, 189, 201, 201, 221, 221, 352, 352, 385, 385, 393, 393, 403, 403, 464, 464, 479, 479, 503, 503, 555, 555, 559, 559, 577, 577, 595, 595, 613, 613]}, "(ζ, ζ, 0)": {"ζ = 0": [0, 0, 0, 136, 155, 156, 156, 167, 171, 179, 179, 184, 184, 185, 203, 237, 237, 280, 316, 335, 335, 366, 396, 396, 419, 469, 479, 479, 492, 502, 502, 504, 530, 537, 544, 557, 557, 578, 578, 589, 600, 604], "ζ = 1/4*": [39, 61, 106, 116, 135, 142, 144, 146, 152, 163, 173, 176, 180, 199, 215, 221, 237, 269, 320, 348, 354, 365, 393, 400, 412, 446, 456, 460, 468, 489, 502, 525, 544, 545, 560, 571, 577, 579, 583, 587, 601, 602], "ζ = 1/2": [82, 82, 97, 97, 127, 127, 139, 139, 152, 152, 168, 168, 188, 188, 212, 212, 250, 250, 342, 342, 377, 377, 385, 385, 419, 419, 444, 444, 460, 460, 522, 522, 551, 551, 575, 575, 585, 585, 591, 591, 600, 600]}, "(0, 0, ζ)": {"ζ = 0": [0, 0, 0, 136, 155, 156, 156, 167, 171, 179, 179, 184, 184, 185, 203, 237, 237, 280, 316, 335, 335, 366, 396, 396, 419, 469, 479, 479, 492, 502, 502, 504, 530, 537, 544, 557, 557, 578, 578, 589, 600, 604], "ζ = 1/2*": [51, 51, 109, 143, 147, 147, 156, 161, 161, 162, 163, 182, 189, 189, 190, 229, 229, 258, 343, 344, 344, 372, 394, 394, 408, 447, 471, 471, 489, 500, 504, 504, 521, 554, 558, 558, 563, 587, 587, 596, 598, 608], "ζ = 1": [95, 95, 108, 108, 154, 154, 156, 156, 162, 162, 168, 168, 189, 189, 201, 201, 221, 221, 352, 352, 385, 385, 393, 393, 403, 403, 464, 464, 479, 479, 503, 503, 555, 555, 559, 559, 577, 577, 595, 595, 613, 613]}}, "density_of_states": {"bin_width_cm-1": 40, "percent_of_modes": [0, 2, 6, 13, 11, 7, 2, 0, 5, 8, 6, 8, 5, 7, 14, 4]}, "mean_frequency_cm-1": 347, "mean_frequency_by_element_cm-1": {"Y": 173, "Pd": 208, "O": 461}, "debye_temperature_of_the_mean_frequency_K": 666, "widest_gap_cm-1": 36, "branch_groups": [{"branches": 18, "range_cm-1": [0, 280], "kinetic_energy_percent": {"Pd": 58, "Y": 32, "O": 11}}, {"branches": 24, "range_cm-1": [316, 614], "kinetic_energy_percent": {"O": 92}}], "zero_point_energy_meV_per_atom": 64.6, "vibrational_free_energy_meV_per_atom": {"50 K": 64, "100 K": 63, "200 K": 54, "298 K": 37, "600 K": -50, "1000 K": -221}, "vibrational_entropy_J_per_K_mol_atoms": {"50 K": 1.2, "100 K": 4.8, "200 K": 12.7, "298 K": 19.6, "600 K": 34.7, "1000 K": 46.9}, "isochoric_heat_capacity_J_per_K_mol_atoms": {"50 K": 2.9, "100 K": 7.9, "200 K": 15.2, "298 K": 19.3, "600 K": 23.2, "1000 K": 24.3}, "isochoric_specific_heat_at_298_K_J_per_g_K": 0.369, "mean_on_site_force_constant_N_per_m": {"Y": 179, "Pd": 382, "O": 215}, "rms_displacement_along_one_axis_at_298_K_Å": {"Y": 0.07, "Pd": 0.066, "O": 0.077}, "rms_displacement_along_one_axis_at_0_K_Å": {"Y": 0.036, "Pd": 0.032, "O": 0.052}, "rms_displacement_by_axis_at_298_K_Å": {"Y": {"c": 0.067, "perpendicular to c": 0.072}, "Pd": {"c": 0.055, "perpendicular to c": 0.07}, "O": {"c": 0.068, "perpendicular to c": 0.081}}}, "ground_state": {"method": "r²SCAN", "program": "dft", "energy_above_hull_meV_per_atom": 0, "magnetic_order": "none"}, "notes_on_the_results": {"notes": ["The zone's boundary is listed only where a wave doubles the cell. The softest mode there has 46% of its kinetic energy on Pd, 36% on Y and 17% on O, and moves the atoms mostly perpendicular to c. Pd moves furthest.", "It's calculated as a metal, without LO–TO splitting, so if the real crystal has a gap, the top of each band of modes may be too low."]}, "run_times": {"this_property": ["r²SCAN single point, 56 runs: from 11 s (14 atoms, 576 k-points) to 2.3 min (28 atoms, 288 k-points) on 16 vCPUs, summing to 57 min.", "phonopy, phonon spectrum and thermal properties from given force constants (14 atoms): 3 s on 4 vCPUs (AMD EPYC).", "phonopy, phonon density of states from given force constants (14 atoms): 2 s on 4 vCPUs (AMD EPYC).", "phonopy, phonon dispersion from given force constants (14 atoms): 2 s on 4 vCPUs (AMD EPYC).", "Together these used 15 vCPU-hours."]}}